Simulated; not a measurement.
{"series": "Mo(PhEt)* + O* → Mo(cyclo[C(CHCH3)CHCHCHCHCH])* + OH* (PhEt is ethylbenzene, C8H10), on the clean faces of conductors", "what_changes": "the face", "about": "These values are gathered from the members' own records, and the series may have further members that aren't given here. A pair of members is compared in the methods that have both. The methods disagree on it if two put it in opposite orders, each by more than any stated margin, and it's otherwise too close to tell if one is within that margin. Signs are counted likewise. A percentage is null where the mean size is within the margin. Agreement between methods doesn't show that they're right.", "quantities": [{"quantity": "the reaction's energy, in eV", "methods_and_checks": ["Plane-wave PAW DFT. rev-vdW-DF2 made the structures and vibrations, from starts that learned potentials proposed, and r²SCAN+rVV10, optB88-vdW and RPBE are single points on those structures. optB88-vdW is close kin to rev-vdW-DF2, so their agreement shows little, and RPBE has no dispersion, so it binds large fragments too weakly. A star marks what is adsorbed. Each fragment is alone in its cell on a clean face, where a film that grows is crowded and rough. Energies are electronic, with no zero-point energy unless they say so. Against 9 binding energies of H, O and small molecules on Ru, Rh and Ir, derived from measurements, the mean absolute error was 0.33 eV (29% of the mean size) in rev-vdW-DF2, 0.49 (43%) in r²SCAN+rVV10, 0.33 (29%) in optB88-vdW and 0.29 (25%) in RPBE. In rev-vdW-DF2, all of them were too strong. RPBE's error is mostly that of NH₃ and two alkanes, which it binds too weakly or not at all. In rev-vdW-DF2, 7 differences between them of over 0.2 eV (0.61 on average) were 25% off, and 100% had the right sign. So rev-vdW-DF2 missed our pass mark (0.2 eV and 25%, with differences under 50% off and 85% right in sign). Trends between faces are barely tested. No measured case had a halogen, a precursor or a large ligand, or was on Mo or a compound. In all 26 whole reactions that were checked against tabulated enthalpies (of metal halides, carbonyls and RuO₄), all four methods put the way from the gaseous precursor to the film too far uphill, by a mean 1.6 to 1.9 eV a molecule (47% to 57% of the mean size). Their spread doesn't show this error, and how it's shared among the steps is unknown."], "members": [{"member": "Mo(110)", "note": "Mo(PhEt)* has a ring that lies on the slab, and holds its Mo by only one carbon, so it's well on the way to splitting. Mo(cyclo[C(CHCH3)CHCHCHCHCH])* has a ring that lies on the slab, and holds its Mo by only one carbon, so it's well on the way to splitting.", "rev-vdW-DF2": 0.59, "r²SCAN+rVV10": 0.5, "optB88-vdW": 0.71, "RPBE": 0.99}, {"member": "Mo(111)", "rev-vdW-DF2": 0.38, "r²SCAN+rVV10": 0.36, "optB88-vdW": 0.36, "RPBE": 0.36}, {"member": "Mo(321)", "note": "Mo(PhEt)* has a ring that lies on the slab, and holds its Mo by only one carbon, so it's well on the way to splitting.", "rev-vdW-DF2": 0.2, "r²SCAN+rVV10": 0.22, "optB88-vdW": 0.09, "RPBE": -0.22}], "agreement": {"margin": 0.05, "all methods but RPBE": {"on_each_member's_sign": {"agree": 3, "disagree": 0}, "on_each_pair's_order": {"agree": 3, "disagree": 0}}, "all methods": {"on_each_member's_sign": {"agree": 2, "disagree": 1}, "on_each_pair's_order": {"agree": 3, "disagree": 0}}, "r²SCAN+rVV10 against rev-vdW-DF2": {"on_each_member's_sign": {"agree": 3, "disagree": 0}, "on_each_pair's_order": {"agree": 3, "disagree": 0}, "mean_difference": -0.03, "mean_absolute_difference_as_percent_of_the_mean_size": 11.1, "mean_absolute_difference_in_changes_between_members_as_percent_of_their_mean_size": 28.2}, "optB88-vdW against rev-vdW-DF2": {"on_each_member's_sign": {"agree": 3, "disagree": 0}, "on_each_pair's_order": {"agree": 3, "disagree": 0}, "mean_difference": -0.00333, "mean_absolute_difference_as_percent_of_the_mean_size": 21.4, "mean_absolute_difference_in_changes_between_members_as_percent_of_their_mean_size": 59.0}, "RPBE against rev-vdW-DF2": {"on_each_member's_sign": {"agree": 2, "disagree": 1}, "on_each_pair's_order": {"agree": 3, "disagree": 0}, "mean_difference": -0.0133, "mean_absolute_difference_as_percent_of_the_mean_size": 71.8, "mean_absolute_difference_in_changes_between_members_as_percent_of_their_mean_size": 210.3}}}, {"quantity": "the barrier, as the rise from the reactants to the highest of them, the top and the products, in eV", "methods_and_checks": ["Plane-wave PAW DFT. rev-vdW-DF2 made the structures and vibrations, from starts that learned potentials proposed, and r²SCAN+rVV10, optB88-vdW and RPBE are single points on those structures. optB88-vdW is close kin to rev-vdW-DF2, so their agreement shows little, and RPBE has no dispersion, so it binds large fragments too weakly. A star marks what is adsorbed. Each fragment is alone in its cell on a clean face, where a film that grows is crowded and rough. Energies are electronic, with no zero-point energy unless they say so. Against 15 barriers of small molecules on Ru, Rh, Ir and NiAl, derived from measurements (three are those of functionals that match molecular beams, one of them RPBE), the mean absolute error was 0.41 eV (46% of the mean size) in rev-vdW-DF2, 0.50 (55%) in r²SCAN+rVV10, 0.35 (39%) in optB88-vdW and 0.16 (18%) in RPBE. On average rev-vdW-DF2 put the 7 from the gas 0.56 eV (77%) too low, the 5 splittings on the surface 0.29 eV (31%) too low and the 3 recombinations 0.28 eV (22%) too high. In rev-vdW-DF2, 29 differences between them of over 0.2 eV (0.87 on average) were 58% off, and 86% had the right sign. So rev-vdW-DF2 missed our pass mark (0.2 eV and 25%, with differences under 50% off and 85% right in sign). RPBE met it. Trends between faces are barely tested. No measured case had a halogen, a precursor or a large ligand, or was on Mo or a silicide. In all 26 whole reactions that were checked against tabulated enthalpies (of metal halides, carbonyls and RuO₄), all four methods put the way from the gaseous precursor to the film too far uphill, by a mean 1.6 to 1.9 eV a molecule (47% to 57% of the mean size). Their spread doesn't show this error, and how it's shared among the steps is unknown."], "members": [{"member": "Mo(110)", "note": "Mo(PhEt)* has a ring that lies on the slab, and holds its Mo by only one carbon, so it's well on the way to splitting. Mo(cyclo[C(CHCH3)CHCHCHCHCH])* has a ring that lies on the slab, and holds its Mo by only one carbon, so it's well on the way to splitting.", "rev-vdW-DF2": 1.24, "r²SCAN+rVV10": 1.29, "optB88-vdW": 1.33, "RPBE": 1.51}, {"member": "Mo(111)", "rev-vdW-DF2": 0.98, "r²SCAN+rVV10": 1.03, "optB88-vdW": 1.02, "RPBE": 1.06}, {"member": "Mo(321)", "note": "Mo(PhEt)* has a ring that lies on the slab, and holds its Mo by only one carbon, so it's well on the way to splitting.", "rev-vdW-DF2": 1.71, "r²SCAN+rVV10": 1.75, "optB88-vdW": 1.74, "RPBE": 1.76}], "agreement": {"margin": 0.05, "all methods but RPBE": {"on_each_member's_sign": {"agree": 3, "disagree": 0}, "on_each_pair's_order": {"agree": 3, "disagree": 0}}, "all methods": {"on_each_member's_sign": {"agree": 3, "disagree": 0}, "on_each_pair's_order": {"agree": 3, "disagree": 0}}, "r²SCAN+rVV10 against rev-vdW-DF2": {"on_each_member's_sign": {"agree": 3, "disagree": 0}, "on_each_pair's_order": {"agree": 3, "disagree": 0}, "mean_difference": 0.0467, "mean_absolute_difference_as_percent_of_the_mean_size": 3.6, "mean_absolute_difference_in_changes_between_members_as_percent_of_their_mean_size": 1.4}, "optB88-vdW against rev-vdW-DF2": {"on_each_member's_sign": {"agree": 3, "disagree": 0}, "on_each_pair's_order": {"agree": 3, "disagree": 0}, "mean_difference": 0.0533, "mean_absolute_difference_as_percent_of_the_mean_size": 4.1, "mean_absolute_difference_in_changes_between_members_as_percent_of_their_mean_size": 8.2}, "RPBE against rev-vdW-DF2": {"on_each_member's_sign": {"agree": 3, "disagree": 0}, "on_each_pair's_order": {"agree": 3, "disagree": 0}, "mean_difference": 0.133, "mean_absolute_difference_as_percent_of_the_mean_size": 10.2, "mean_absolute_difference_in_changes_between_members_as_percent_of_their_mean_size": 30.1}}}]}